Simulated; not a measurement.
{"formula": "VF4", "space_group": "P2_1/c", "property": "effective masses", "method": {"name": "r²SCAN+U+rVV10 without spin–orbit coupling or phonons, as the bare bands' conductivity masses, averaged over each edge's carriers at 300 K", "program": "The DFT code and BoltzTraP2 26.3.1"}, "notes": ["The layers lie in the bc plane.", "A carrier's mass is the harmonic mean over directions.", "The distance to the next band is the least at one k-point, among the states within 0.1 eV of the edge.", "The moments are held in their order, which a real crystal may have lost at 300 K. Another order, even of nearly the same energy, can halve or double a heavy mass.", "Values are capped at 50 mₑ. A heavier mass is only rough, and the interpolation's noise can make it far too light.", "These masses can depend strongly on the U, and with the same U two codes differed by a quarter in one of our tests. Real carriers in such a crystal may hop as small polarons, which are left out.", "Coordinates of k are in the reciprocal axes of the conventional cell.", "The remaining notes are on the crystal's structure and ground state.", "In our tests on five chlorides and bromides, the gap in r²SCAN with a U was up to 1.5 eV too narrow. We have tested no fluoride, whose gap may be several eV too narrow.", "r²SCAN+U+rVV10 can choose the wrong magnetic order, or give one to a crystal that really has none.", "A U can give moments to a compound with one d electron that really has none, as it does the metal SrVO₃, and VO₂, whose ions really pair."], "caution": "Some of these results are doubtful; see the notes after them.", "structure": {"cell": {"a": 5.205, "b": 4.931, "c": 5.333, "beta": 118.09}, "sites": [["V", "2a", 0, 0, 0], ["F", "4e", 0.1056, 0.1878, 0.3516], ["F", "4e", 0.3503, 0.6253, 0.6355]], "relaxed_in": "r²SCAN+U+rVV10 (U = 1 eV on V)", "starting_structure": "a measured one from the Crystallography Open Database"}, "values": {"electron_mass_mₑ": 19, "electron_masses_by_direction_mₑ": {"at 27° from the normal to the bc plane": 15, "at 27° from c": 16, "along b": 28}, "electron_mass_within_layers_mₑ": 21, "electron_density_of_states_mass_mₑ": 23, "effective_density_of_conduction_states_at_300_K_per_cm3": 2.8e+21, "conduction_bottom_at": "Γ", "distance_to_the_next_conduction_band_of_its_spin_eV": 0.0, "hole_mass_mₑ": 11, "hole_masses_by_direction_mₑ": {"along c": 3.9, "along b": 45, "normal to the bc plane": "over 50"}, "hole_mass_within_layers_mₑ": 7.2, "hole_density_of_states_mass_mₑ": 22, "effective_density_of_valence_states_at_300_K_per_cm3": 2.7e+21, "valence_top_at": "zone-boundary point k = (0.5, 0, −0.5)", "distance_to_the_next_valence_band_of_its_spin_eV": 2.17}, "ground_state": {"method": "r²SCAN+U+rVV10", "program": "dft", "energy_above_hull_meV_per_atom": 0, "magnetic_order": "antiferromagnetic"}, "notes_on_the_results": {"notes": ["Holes, whose edge lies at the zone-boundary point k = (0.5, 0, −0.5): 3.90 mₑ along c, 44.7 along b and 890 normal to the bc plane, with a harmonic mean of 10.7. Within the layers the mass runs from 3.90 mₑ along c to 44.7 along b, with a harmonic mean of 7.18. Their density-of-states mass, with all bands and valleys, is 22.4 mₑ. At the edge's own wavevector, the next band of its spin lies 2.34 eV lower. Among the states within 0.1 eV of the edge, that vertical distance falls to about 2.17 eV.", "HSE06 puts the valence top near k = (0.16, 0.18, −0.5), so the holes' masses may differ from these.", "The gap of these bands, 2.12 eV, is well under HSE06's, 4.03, but HSE06 can overstate the gaps of such compounds, so either may be the nearer.", "The remaining notes are on the crystal's structure and ground state.", "Its volume ends 6% smaller than in the measured structure from which it began. The calculation leaves out thermal and zero-point expansion."], "on_the_method": {"known_error": "We have no test on magnets or on bands as narrow as its electrons' and holes', whose masses depend strongly on the functional and the U, and whose real carriers often hop as small polarons."}}, "run_times": {"this_property": ["r²SCAN+U+rVV10 single point with band energies, 5 runs (10 atoms, 300 k-points, spin-polarised): from 18 s (bands at 1 k-point) to 42 s (bands at 320 k-points) on 16 vCPUs, summing to 2.6 min.", "BoltzTraP2, band interpolation and Boltzmann transport (10 atoms, 6 bands, 482 irreducible k-points): 6 s on 4 vCPUs (Intel Xeon).", "Together these used 42 vCPU-minutes."]}}